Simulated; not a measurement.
{"formula": "Fe2OF3", "space_group": "Pmn2_1", "property": "relaxed structure and formation energy", "method": {"name": "r²SCAN+U (U = 2.5 eV on Fe)", "program": "dft", "known_error": "On oxides and halides with a U in our tests, it missed measured formation enthalpies by 0.03 eV per atom and volumes by 1% on average. Its competing phases and elements may have used any of our builds. Put on one zero, their energies agreed within 0.13 meV per atom in nine of ten, but about one magnetic run in fifty ended in another state."}, "notes": ["A learned potential took the relaxation's first steps, and DFT finished it. No distortion of lower symmetry was looked for, except any that an order of spins or orbitals brings, so the crystal may be unstable against one.", "The hull is built from a list of measured and predicted phases of these elements, in the same method. Most of those were relaxed by a learned potential and then loosely by DFT, which in a few left the potential's cell as it was.", "The energies of the metals with a U, and of O₂, F₂ and Cl₂, each have a shift that is fitted to measured formation enthalpies.", "In our tests on fluorides of Cr and Co, the method favoured the metal's higher valence by about 0.2 eV per metal atom, which bears on the energy above the hull.", "A label such as Fe1 counts that element's sites, in the structure's order.", "The formation energy is relative to Fe's fitted energy, O₂'s fitted energy and F₂'s fitted energy.", "Its gap is called direct or indirect in the zone of the magnetic cell, which is twice as large as the crystal's primitive cell and folds its bands.", "In our tests on five chlorides and bromides, the gap in r²SCAN with a U was up to 1.5 eV too narrow. We have tested no fluoride, whose gap may be several eV too narrow.", "r²SCAN+U can choose the wrong magnetic order, or give one to a crystal that really has none."], "caution": "Some of these results are doubtful; see the notes after them.", "values": {"formation_energy_eV_per_atom": -2.295, "energy_above_hull_meV_per_atom": 32, "band_gap_eV": 1.02, "gap_is_direct": true, "least_direct_gap_eV": 1.02, "density_g_per_cm3": 4.39, "volume_Å3_per_atom": 11.64, "magnetic_order": "antiferromagnetic", "kind_of_order_is_decided_in_this_method": true, "net_moment_μB_per_formula_unit": 0.0, "dimensions_of_bonding": 3, "is_polar": true, "nearest_neighbours_Å": {"Fe–O": 1.87, "Fe–F": 1.97}, "neighbours": {"Fe1": "1 O at 1.98 Å and 5 F (1 at 2.01, 2 at 2.11 and 2 at 2.13 Å) [FeOF₅ octahedron, angles 85 to 95°]", "Fe2": "2 O at 1.87 Å and 4 F (1 at 1.97, 1 at 2.02 and 2 at 2.20 Å) [FeO₂F₄ octahedron, uneven bonds, angles 78 to 113°]", "O": "3 Fe (2 at 1.87 and 1 at 1.98 Å)", "F1": "3 Fe (1 at 2.02 and 2 at 2.20 Å)", "F2": "3 Fe (1 at 1.97 and 2 at 2.13 Å)", "F3": "3 Fe (1 at 2.01 and 2 at 2.11 Å)"}, "shortest_distances_of_other_pairs_Å": {"Fe–Fe": 3.12}, "lowest_mixture_of_other_formulas": [{"formula": "FeF2", "space_group": "P4_2/mnm", "share_of_atoms": 0.5, "formation_energy_eV_per_atom": -2.537, "structure_is_from": "the Materials Project"}, {"formula": "Fe2O3", "space_group": "R-3c", "share_of_atoms": 0.278, "formation_energy_eV_per_atom": -1.703, "structure_is_from": "the Materials Project"}, {"formula": "FeF3", "space_group": "R-3c", "share_of_atoms": 0.222, "formation_energy_eV_per_atom": -2.638, "structure_is_from": "the Materials Project"}], "energy_above_that_mixture_meV_per_atom": 32}, "structure": {"cell": {"a": 3.117, "b": 9.453, "c": 4.742}, "sites": [["Fe", "2a", 0, 0.1307, 0], ["Fe", "2a", 0, 0.6403, 0.0568], ["O", "2a", 0, 0.2819, 0.7113], ["F", "2a", 0, 0.4742, 0.3235], ["F", "2a", 0, 0.7626, 0.7217], ["F", "2a", 0, 0.9841, 0.3059]], "relaxed_in": "r²SCAN+U (U = 2.5 eV on Fe)", "before_relaxation": {"source": "a calculated one from the Alexandria database", "space_group": "Pmn2_1", "cell": {"a": 3.141, "b": 9.639, "c": 4.828}, "sites": [["Fe", "2a", 0, 0.1299, 0], ["Fe", "2a", 0, 0.6381, 0.0486], ["O", "2a", 0, 0.2844, 0.7118], ["F", "2a", 0, 0.4731, 0.3261], ["F", "2a", 0, 0.7633, 0.722], ["F", "2a", 0, 0.9823, 0.3047]]}}, "notes_on_the_results": {"notes": ["Through its 1 O and 5 F, Fe1 shares edges with 2 Fe, and corners with 8 Fe (Fe–O/F–Fe 124 to 133°). Through its 2 O and 4 F, Fe2 shares edges with 2 Fe, and corners with 8 Fe (Fe–O/F–Fe 124 to 134°).", "Another structure of this formula, one from the Materials Project in space group Amm2, lies 3 meV per atom below the crystal, which counts as a tie, and has nearly the same volume.", "In its magnetic order, a distortion strains the crystal by up to 0.5% and shifts atoms by up to 0.04 Å, which is averaged out in the structure that is given. Before that averaging, Fe2 has 2 O at 1.85 and 1.90 Å.", "Occupations of the d shells' natural orbitals, out of 1 for each spin, with U = 2.5 eV on Fe: Fe1, majority 1.00 × 3, 0.99, 0.98 and minority 0.99, 0.11, 0.06, 0.04, 0.03; Fe2, majority 0.99 × 5 and minority 0.24, 0.20, 0.13, 0.11, 0.09.", "The electrons with a U may settle in several states, and this is the lowest that a search found in this cell."]}, "run_times": {"relaxation_and_ground_state": ["The learned potential PET-OMat, first guess at the structure, which DFT may not use (12 atoms): 6 s on 4 vCPUs (AMD EPYC).", "r²SCAN+U single point, 24 runs: from 17 s (12 atoms, 150 k-points, light settings) to 84 s (12 atoms, 256 k-points, spin-polarised) on 4 vCPUs (Intel Xeon), summing to 15 min.", "r²SCAN+U single point, 15 runs (spin-polarised): from 13 s (24 atoms, 75 k-points, light settings) to 72 s (24 atoms, 128 k-points) on 16 vCPUs, summing to 7.4 min.", "r²SCAN+U search for the lowest filling of the orbitals, 3 runs (spin-polarised, light settings): from 41 s (24 atoms, 12 k-points) to 3.0 min (12 atoms, 30 k-points) on 4 vCPUs (Intel Xeon), summing to 6.4 min.", "r²SCAN+U relaxation, 9 runs (spin-polarised): from 15 s (24 atoms, 36 k-points, 8 steps) to 79 s (24 atoms, 32 k-points, 7 steps) on 16 vCPUs, summing to 5.4 min.", "r²SCAN+U single point with band energies, 2 runs (24 atoms, 128 k-points, spin-polarised): 57 s (bands at 94 k-points) and 63 s (bands at 10 k-points) on 16 vCPUs (Intel Xeon).", "Together these used 5.4 vCPU-hours."]}}